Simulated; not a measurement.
{"formula": "C16H12CoN8", "space_group": "P-1", "property": "magnetic ground state among collinear orders", "method": {"name": "r²SCAN+rVV10", "program": "dft", "known_error": "On insulators without a U in our tests, it told rightly whether a magnet has a net moment or is an antiferromagnet in 124 of 135, missed measured ordered moments by 0.4 μB on average, and gave an order to 9 of 22 that really have none. Its competing phases and elements may have used any of our builds. Put on one zero, their energies agreed within 0.13 meV per atom in nine of ten, but about one magnetic run in fifty ended in another state."}, "notes": ["The moments are spins alone, and a site's is that within a sphere whose radius is about 0.4 of its atom's shortest bond.", "Without a U, the gap in r²SCAN+rVV10 of a compound with moments on an open d shell can be several times too narrow."], "caution": "Some of these results are doubtful; see the notes after them.", "structure": {"cell": {"a": 6.969, "b": 7.297, "c": 9.176, "alpha": 76.49, "beta": 69.9, "gamma": 62.5}, "sites": [["Co", "1a", 0, 0, 0], ["C", "2i", 0.0099, 0.4232, 0.4545], ["C", "2i", 0.0577, 0.1118, 0.2922], ["C", "2i", 0.1448, 0.7842, 0.6004], ["C", "2i", 0.1681, 0.6312, 0.522], ["C", "2i", 0.2083, 0.3231, 0.3407], ["C", "2i", 0.2321, 0.1719, 0.26], ["C", "2i", 0.283, 0.2707, 0.8738], ["C", "2i", 0.3217, 0.5516, 0.8991], ["N", "2i", 0.0846, 0.9493, 0.2175], ["N", "2i", 0.1943, 0.1622, 0.8906], ["N", "2i", 0.2647, 0.7139, 0.9392], ["N", "2i", 0.4034, 0.3731, 0.8464], ["H", "2i", 0.0115, 0.1257, 0.7137], ["H", "2i", 0.2477, 0.8416, 0.1907], ["H", "2i", 0.2832, 0.8279, 0.5751], ["H", "2i", 0.3277, 0.5581, 0.4378], ["H", "2i", 0.3508, 0.3603, 0.3137], ["H", "2i", 0.3901, 0.0972, 0.1747]], "relaxed_in": "r²SCAN+rVV10", "starting_structure": "a measured one from the Crystallography Open Database"}, "values": {"magnetic_order": "antiferromagnetic", "kind_of_order_is_decided_in_this_method": true, "net_moment_μB_per_formula_unit": 0.0, "site_moments_μB": {"Co": [2.53, -2.53]}, "list_of_orders": [{"order": "the ground state's order (spins opposed in none of the Co–Co pairs at 6.97 Å, all at 7.30 Å and none at 9.18 Å)", "energy_meV_per_magnetic_atom": -4.1}, {"order": "spins opposed in all of the Co–Co pairs at 6.97 Å, all at 7.30 Å and none at 9.18 Å", "energy_meV_per_magnetic_atom": -4.1}, {"order": "spins opposed in none of the Co–Co pairs at 6.97 Å, all at 7.30 Å and all at 9.18 Å", "energy_meV_per_magnetic_atom": -2.6}, {"order": "spins opposed in none of the Co–Co pairs at 6.97 Å, none at 7.30 Å and all at 9.18 Å", "energy_meV_per_magnetic_atom": -1.1}, {"order": "parallel spins", "energy_meV_per_magnetic_atom": 0}]}, "ground_state": {"method": "r²SCAN+rVV10", "program": "dft", "energy_above_hull_meV_per_atom": 222}, "notes_on_the_results": {"notes": ["By their coarse meshes of k-points, the list's energies can be several meV off.", "Its volume ends 6% smaller than in the measured structure from which it began. The calculation leaves out thermal and zero-point expansion.", "Spins are parallel out to 6.97 Å, and opposed in all of the Co–Co pairs at 7.30 Å and in all at 7.41 Å. The spins form alternating (010) layers, 6.4 Å apart. With its spins parallel, the net moment is 3.00 μB per formula unit, which counts the spin outside the spheres too.", "This is the lowest state found from 16 collinear starts. The list's distances and energies, per Co, are from rougher runs with fewer k-points, on one structure close to the final one. With the two compared states relaxed and with the full k-points, this state lies 4.1 meV per Co below parallel spins. The list leaves out further states, from 0.0 up.", "Other spin states of Co were relaxed from the one that is given, of a net 3 μB per Co, with any net moment held. They kept its symmetry, so another distortion could lower them. The state of 1 μB lies 60 meV per Co higher."]}}